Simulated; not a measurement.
{"series": "Responses to fields and strains: Wurtzites with 9 Hf on cation sites and 3 cation vacancies, in a cell of 48 formula units, stress-free", "what_changes": "the host", "about": "These values are gathered from the members' own records, and the series may have further members that aren't given here. A pair of members is compared in the methods that have both. The methods disagree on it if two put it in opposite orders, each by more than any stated margin, and it's otherwise too close to tell if one is within that margin. Signs are counted likewise. A percentage is null where the mean size is within the margin. Agreement between methods doesn't show that they're right.", "quantities": [{"quantity": "the wurtzite phase's static permittivity along c", "methods_and_checks": [{"for": ["AlN", "Al0.75Sc0.25N", "Al0.67Sc0.33N"], "about": "DFT, for one domain at 0 K, from structures that the learned potential PET-MAD proposed. Each functional has its own relaxations. Against measurements, the static permittivity of stress-free cells in r²SCAN+rVV10 had errors of −35 to +15% (9 values) in AlN and its alloys."}, {"for": ["GaN"], "about": "DFT, for one domain at 0 K, from structures that the learned potential PET-MAD proposed. Each functional has its own relaxations. Against measurements, the static permittivity of stress-free cells in r²SCAN+rVV10 had errors of +0 to +1% (2 values) in GaN."}], "members": [{"member": "AlN", "r²SCAN+rVV10": 15.66, "r²SCAN": 15.74, "PBEsol": 16.61, "LDA": 16.2, "HSE06": 15.37}, {"member": "GaN", "r²SCAN+rVV10": 15.61, "r²SCAN": 15.18, "PBEsol": 16.31, "LDA": 16.51, "HSE06": 15.17}, {"member": "Al0.75Sc0.25N", "r²SCAN+rVV10": 30.51, "r²SCAN": 29.75, "HSE06": 29.99}, {"member": "Al0.67Sc0.33N", "r²SCAN+rVV10": 30.98, "r²SCAN": 27.95, "HSE06": 32.73}], "agreement": {"margin": 0.05, "all methods": {"on_each_member's_sign": {"agree": 4, "disagree": 0}, "on_each_pair's_order": {"agree": 4, "disagree": 2}}, "r²SCAN against r²SCAN+rVV10": {"on_each_member's_sign": {"agree": 4, "disagree": 0}, "on_each_pair's_order": {"agree": 4, "disagree": 1, "too_close_to_tell": 1}, "mean_difference": -1.04, "mean_absolute_difference_as_percent_of_the_mean_size": 4.6, "mean_absolute_difference_in_changes_between_members_as_percent_of_their_mean_size": 15.8}, "HSE06 against r²SCAN+rVV10": {"on_each_member's_sign": {"agree": 4, "disagree": 0}, "on_each_pair's_order": {"agree": 5, "disagree": 0, "too_close_to_tell": 1}, "mean_difference": 0.125, "mean_absolute_difference_as_percent_of_the_mean_size": 3.2, "mean_absolute_difference_in_changes_between_members_as_percent_of_their_mean_size": 11.4}, "PBEsol against r²SCAN+rVV10": {"on_each_member's_sign": {"agree": 2, "disagree": 0}, "on_each_pair's_order": {"agree": 0, "disagree": 0, "too_close_to_tell": 1}, "mean_difference": 0.825, "mean_absolute_difference_as_percent_of_the_mean_size": 5.3, "mean_absolute_difference_in_changes_between_members_as_percent_of_their_mean_size": 500.0}, "LDA against r²SCAN+rVV10": {"on_each_member's_sign": {"agree": 2, "disagree": 0}, "on_each_pair's_order": {"agree": 0, "disagree": 0, "too_close_to_tell": 1}, "mean_difference": 0.72, "mean_absolute_difference_as_percent_of_the_mean_size": 4.6, "mean_absolute_difference_in_changes_between_members_as_percent_of_their_mean_size": 720.0}}}, {"quantity": "the wurtzite phase's e33, in C/m²", "methods_and_checks": [{"for": ["AlN", "Al0.75Sc0.25N", "Al0.67Sc0.33N"], "about": "DFT, for one domain at 0 K, from structures that the learned potential PET-MAD proposed. Each functional has its own relaxations. Against measurements, the constants e of stress-free cells in r²SCAN+rVV10 had errors of −13 to +24% (14 values) in AlN and its alloys."}, {"for": ["GaN"], "about": "DFT, for one domain at 0 K, from structures that the learned potential PET-MAD proposed. Each functional has its own relaxations. This quantity wasn't checked against measurements in GaN."}], "members": [{"member": "AlN", "r²SCAN+rVV10": 2.9, "r²SCAN": 2.91, "PBEsol": 2.98, "LDA": 3.01, "HSE06": 2.89}, {"member": "GaN", "r²SCAN+rVV10": 1.17, "r²SCAN": 0.93, "PBEsol": 1.13, "LDA": 1.43, "HSE06": 1.01}, {"member": "Al0.75Sc0.25N", "r²SCAN+rVV10": 4.3, "r²SCAN": 3.99, "HSE06": 4.31}, {"member": "Al0.67Sc0.33N", "r²SCAN+rVV10": 5.17, "r²SCAN": 4.67, "HSE06": 5.41}], "agreement": {"margin": 0.015, "all methods": {"on_each_member's_sign": {"agree": 4, "disagree": 0}, "on_each_pair's_order": {"agree": 6, "disagree": 0}}, "r²SCAN against r²SCAN+rVV10": {"on_each_member's_sign": {"agree": 4, "disagree": 0}, "on_each_pair's_order": {"agree": 6, "disagree": 0}, "mean_difference": -0.26, "mean_absolute_difference_as_percent_of_the_mean_size": 7.8, "mean_absolute_difference_in_changes_between_members_as_percent_of_their_mean_size": 11.9}, "HSE06 against r²SCAN+rVV10": {"on_each_member's_sign": {"agree": 4, "disagree": 0}, "on_each_pair's_order": {"agree": 6, "disagree": 0}, "mean_difference": 0.02, "mean_absolute_difference_as_percent_of_the_mean_size": 3.1, "mean_absolute_difference_in_changes_between_members_as_percent_of_their_mean_size": 9.1}, "PBEsol against r²SCAN+rVV10": {"on_each_member's_sign": {"agree": 2, "disagree": 0}, "on_each_pair's_order": {"agree": 1, "disagree": 0}, "mean_difference": 0.02, "mean_absolute_difference_as_percent_of_the_mean_size": 2.9, "mean_absolute_difference_in_changes_between_members_as_percent_of_their_mean_size": 6.9}, "LDA against r²SCAN+rVV10": {"on_each_member's_sign": {"agree": 2, "disagree": 0}, "on_each_pair's_order": {"agree": 1, "disagree": 0}, "mean_difference": 0.185, "mean_absolute_difference_as_percent_of_the_mean_size": 9.1, "mean_absolute_difference_in_changes_between_members_as_percent_of_their_mean_size": 8.7}}}, {"quantity": "the wurtzite phase's d33 with its plane clamped, in pm/V", "methods_and_checks": [{"for": ["AlN", "Al0.75Sc0.25N", "Al0.67Sc0.33N"], "about": "DFT, for one domain at 0 K, from structures that the learned potential PET-MAD proposed. Each functional has its own relaxations. Against measurements, the constants d of stress-free cells in r²SCAN+rVV10 had errors of −22 to +28% (9 values) in AlN and its alloys."}, {"for": ["GaN"], "about": "DFT, for one domain at 0 K, from structures that the learned potential PET-MAD proposed. Each functional has its own relaxations. This quantity wasn't checked against measurements in GaN."}], "members": [{"member": "AlN", "r²SCAN+rVV10": 12.62, "r²SCAN": 12.88, "PBEsol": 14.61, "LDA": 13.94, "HSE06": 12.95}, {"member": "GaN", "r²SCAN+rVV10": 5.36, "r²SCAN": 4.14, "PBEsol": 5.53, "LDA": 6.97, "HSE06": 4.58}, {"member": "Al0.75Sc0.25N", "r²SCAN+rVV10": 27.21, "r²SCAN": 24.3, "HSE06": 27.58}, {"member": "Al0.67Sc0.33N", "r²SCAN+rVV10": 40.31, "r²SCAN": 35.69, "HSE06": 43.99}], "agreement": {"margin": 0.05, "all methods": {"on_each_member's_sign": {"agree": 4, "disagree": 0}, "on_each_pair's_order": {"agree": 6, "disagree": 0}}, "r²SCAN against r²SCAN+rVV10": {"on_each_member's_sign": {"agree": 4, "disagree": 0}, "on_each_pair's_order": {"agree": 6, "disagree": 0}, "mean_difference": -2.12, "mean_absolute_difference_as_percent_of_the_mean_size": 10.5, "mean_absolute_difference_in_changes_between_members_as_percent_of_their_mean_size": 13.7}, "HSE06 against r²SCAN+rVV10": {"on_each_member's_sign": {"agree": 4, "disagree": 0}, "on_each_pair's_order": {"agree": 6, "disagree": 0}, "mean_difference": 0.9, "mean_absolute_difference_as_percent_of_the_mean_size": 6.0, "mean_absolute_difference_in_changes_between_members_as_percent_of_their_mean_size": 11.2}, "PBEsol against r²SCAN+rVV10": {"on_each_member's_sign": {"agree": 2, "disagree": 0}, "on_each_pair's_order": {"agree": 1, "disagree": 0}, "mean_difference": 1.08, "mean_absolute_difference_as_percent_of_the_mean_size": 12.0, "mean_absolute_difference_in_changes_between_members_as_percent_of_their_mean_size": 25.1}, "LDA against r²SCAN+rVV10": {"on_each_member's_sign": {"agree": 2, "disagree": 0}, "on_each_pair's_order": {"agree": 1, "disagree": 0}, "mean_difference": 1.46, "mean_absolute_difference_as_percent_of_the_mean_size": 16.3, "mean_absolute_difference_in_changes_between_members_as_percent_of_their_mean_size": 4.0}}}, {"quantity": "the wurtzite phase's thickness coupling kt², in %", "methods_and_checks": [{"for": ["AlN", "Al0.75Sc0.25N", "Al0.67Sc0.33N"], "about": "DFT, for one domain at 0 K, from structures that the learned potential PET-MAD proposed. Each functional has its own relaxations. Against measurements, the coupling of stress-free cells in r²SCAN+rVV10 had errors of −4 to +94% (7 values) in AlN and its alloys."}, {"for": ["GaN"], "about": "DFT, for one domain at 0 K, from structures that the learned potential PET-MAD proposed. Each functional has its own relaxations. This quantity wasn't checked against measurements in GaN."}], "members": [{"member": "AlN", "r²SCAN+rVV10": 20.9, "r²SCAN": 21.2, "PBEsol": 22.9, "LDA": 22.6, "HSE06": 21.5}, {"member": "GaN", "r²SCAN+rVV10": 4.4, "r²SCAN": 2.8, "PBEsol": 4.1, "LDA": 6.4, "HSE06": 3.3}, {"member": "Al0.75Sc0.25N", "r²SCAN+rVV10": 30.2, "r²SCAN": 26.9, "HSE06": 30.9}, {"member": "Al0.67Sc0.33N", "r²SCAN+rVV10": 43.2, "r²SCAN": 40.2, "HSE06": 45.1}], "agreement": {"margin": 0.15, "all methods": {"on_each_member's_sign": {"agree": 4, "disagree": 0}, "on_each_pair's_order": {"agree": 6, "disagree": 0}}, "r²SCAN against r²SCAN+rVV10": {"on_each_member's_sign": {"agree": 4, "disagree": 0}, "on_each_pair's_order": {"agree": 6, "disagree": 0}, "mean_difference": -1.9, "mean_absolute_difference_as_percent_of_the_mean_size": 8.3, "mean_absolute_difference_in_changes_between_members_as_percent_of_their_mean_size": 9.7}, "HSE06 against r²SCAN+rVV10": {"on_each_member's_sign": {"agree": 4, "disagree": 0}, "on_each_pair's_order": {"agree": 6, "disagree": 0}, "mean_difference": 0.525, "mean_absolute_difference_as_percent_of_the_mean_size": 4.4, "mean_absolute_difference_in_changes_between_members_as_percent_of_their_mean_size": 7.2}, "PBEsol against r²SCAN+rVV10": {"on_each_member's_sign": {"agree": 2, "disagree": 0}, "on_each_pair's_order": {"agree": 1, "disagree": 0}, "mean_difference": 0.85, "mean_absolute_difference_as_percent_of_the_mean_size": 9.1, "mean_absolute_difference_in_changes_between_members_as_percent_of_their_mean_size": 13.9}, "LDA against r²SCAN+rVV10": {"on_each_member's_sign": {"agree": 2, "disagree": 0}, "on_each_pair's_order": {"agree": 1, "disagree": 0}, "mean_difference": 1.85, "mean_absolute_difference_as_percent_of_the_mean_size": 14.6, "mean_absolute_difference_in_changes_between_members_as_percent_of_their_mean_size": 1.8}}}, {"quantity": "the wurtzite phase's C33, in GPa", "methods_and_checks": [{"for": ["AlN", "Al0.75Sc0.25N", "Al0.67Sc0.33N"], "about": "DFT, for one domain at 0 K, from structures that the learned potential PET-MAD proposed. Each functional has its own relaxations. Against measurements, the stiffness of stress-free cells in r²SCAN+rVV10 had errors of −16 to +14% (19 values) in AlN and its alloys."}, {"for": ["GaN"], "about": "DFT, for one domain at 0 K, from structures that the learned potential PET-MAD proposed. Each functional has its own relaxations. Against measurements, the stiffness of stress-free cells in r²SCAN+rVV10 had errors of −2 to +5% (5 values) in GaN."}], "members": [{"member": "AlN", "r²SCAN+rVV10": 230.0, "r²SCAN": 226.0, "PBEsol": 204.0, "LDA": 216.0, "HSE06": 223.0}, {"member": "GaN", "r²SCAN+rVV10": 219.0, "r²SCAN": 226.0, "PBEsol": 204.0, "LDA": 205.0, "HSE06": 220.0}, {"member": "Al0.75Sc0.25N", "r²SCAN+rVV10": 158.0, "r²SCAN": 164.0, "HSE06": 156.0}, {"member": "Al0.67Sc0.33N", "r²SCAN+rVV10": 128.0, "r²SCAN": 131.0, "HSE06": 123.0}], "agreement": {"margin": 1.5, "all methods": {"on_each_member's_sign": {"agree": 4, "disagree": 0}, "on_each_pair's_order": {"agree": 5, "disagree": 0, "too_close_to_tell": 1}}, "r²SCAN against r²SCAN+rVV10": {"on_each_member's_sign": {"agree": 4, "disagree": 0}, "on_each_pair's_order": {"agree": 5, "disagree": 0, "too_close_to_tell": 1}, "mean_difference": 3.0, "mean_absolute_difference_as_percent_of_the_mean_size": 2.7, "mean_absolute_difference_in_changes_between_members_as_percent_of_their_mean_size": 9.8}, "HSE06 against r²SCAN+rVV10": {"on_each_member's_sign": {"agree": 4, "disagree": 0}, "on_each_pair's_order": {"agree": 6, "disagree": 0}, "mean_difference": -3.25, "mean_absolute_difference_as_percent_of_the_mean_size": 2.0, "mean_absolute_difference_in_changes_between_members_as_percent_of_their_mean_size": 7.4}, "PBEsol against r²SCAN+rVV10": {"on_each_member's_sign": {"agree": 2, "disagree": 0}, "on_each_pair's_order": {"agree": 0, "disagree": 0, "too_close_to_tell": 1}, "mean_difference": -20.5, "mean_absolute_difference_as_percent_of_the_mean_size": 9.1, "mean_absolute_difference_in_changes_between_members_as_percent_of_their_mean_size": 100.0}, "LDA against r²SCAN+rVV10": {"on_each_member's_sign": {"agree": 2, "disagree": 0}, "on_each_pair's_order": {"agree": 1, "disagree": 0}, "mean_difference": -14.0, "mean_absolute_difference_as_percent_of_the_mean_size": 6.2, "mean_absolute_difference_in_changes_between_members_as_percent_of_their_mean_size": 0.0}}}]}